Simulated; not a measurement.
{"formula": "Na3YCl6", "space_group": "P2_1/c", "property": "Bader charges", "method": {"name": "r²SCAN+rVV10, with Bader's analysis of the density", "program": "our DFT code", "known_error": "In our tests on over 100 crystals, our DFT code's and VASP's mean charges of an element differed by 0.01 e in the median, and by about 0.3 e at most, in perchlorates, where our DFT code's match a calculation with all the electrons."}, "notes": ["A Bader charge is not an oxidation state: in a salt it's usually smaller, and in an alloy it also counts how the atoms share the space.", "Our own script averages the atoms' charges, and gives any maximum of the density on a bond between two like atoms of a non-metal or metalloid to those atoms.", "The remaining notes are on the crystal's structure and ground state.", "The gap of a halide in r²SCAN+rVV10 is typically 25 to 35% too narrow, by our tests."], "structure": {"cell": {"a": 6.705, "b": 7.228, "c": 11.946, "beta": 122.89}, "sites": [["Na", "2a", 0, 0, 0], ["Na", "4e", 0.2081, 0.0877, 0.7419], ["Y", "2d", 0.5, 0, 0.5], ["Cl", "4e", 0.1112, 0.1802, 0.4311], ["Cl", "4e", 0.2514, 0.6915, 0.4204], ["Cl", "4e", 0.4051, 0.063, 0.2575]], "relaxed_in": "r²SCAN+rVV10", "starting_structure": "a measured one from the Crystallography Open Database"}, "values": {"mean_charges_e": {"Na": 0.89, "Y": 2.18, "Cl": -0.81}, "mean_basin_volumes_Å3": {"Na": 9.6, "Y": 13.7, "Cl": 33.5}}, "ground_state": {"method": "r²SCAN+rVV10", "program": "our DFT code", "energy_above_hull_meV_per_atom": 5, "magnetic_order": "none"}, "run_times": {"this_property": ["Our DFT code, r²SCAN+rVV10 single point with Bader charges (20 atoms, 90 k-points): 16 s on 16 vCPUs (AMD EPYC)."]}}